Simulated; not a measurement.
{"formula": "C13H18N2O6", "space_group": "P-1", "property": "band gap", "method": {"name": "HSE06, without phonons or spin–orbit coupling, but for the values that name the coupling", "program": "dft", "known_error": "In our tests on crystals of molecules or rare-gas atoms, HSE06's gap was 2 to 4.6 eV narrower than our G₀W₀'s and 3.8 narrower than one measured band gap, though 0.3 above one edge of absorption."}, "notes": ["HSE06's band edges were sought on its k-mesh, at points where the ground state's bands lie at or near their edges, and where its own levels pointed to a narrower gap. So a place that symmetry doesn't fix is usually taken from those bands, and is only rough.", "Coordinates of k are in the reciprocal axes of the conventional cell."], "structure": {"cell": {"a": 6.295, "b": 6.484, "c": 16.368, "alpha": 96.99, "beta": 98.12, "gamma": 91.09}, "sites": [["C", "2i", 0.0275, 0.4955, 0.1614], ["C", "2i", 0.0381, 0.1929, 0.9029], ["C", "2i", 0.135, 0.6521, 0.1185], ["C", "2i", 0.1644, 0.3242, 0.6321], ["C", "2i", 0.197, 0.5032, 0.5969], ["C", "2i", 0.25, 0.3055, 0.8953], ["C", "2i", 0.3413, 0.2203, 0.6678], ["C", "2i", 0.3368, 0.6166, 0.8265], ["C", "2i", 0.4053, 0.5822, 0.596], ["C", "2i", 0.4087, 0.7736, 0.9033], ["C", "2i", 0.4197, 0.5234, 0.369], ["C", "2i", 0.4438, 0.7679, 0.5572], ["C", "2i", 0.4502, 0.702, 0.3335], ["H", "2i", 0.0034, 0.262, 0.632], ["H", "2i", 0.0144, 0.0524, 0.8583], ["H", "2i", 0.0378, 0.1479, 0.9647], ["H", "2i", 0.0611, 0.5841, 0.5695], ["H", "2i", 0.0866, 0.182, 0.2644], ["H", "2i", 0.1646, 0.0023, 0.6978], ["H", "2i", 0.1756, 0.1151, 0.3514], ["H", "2i", 0.1879, 0.5696, 0.0629], ["H", "2i", 0.2781, 0.7228, 0.1582], ["H", "2i", 0.2632, 0.702, 0.7768], ["H", "2i", 0.2584, 0.465, 0.3708], ["H", "2i", 0.3342, 0.3774, 0.9556], ["H", "2i", 0.3168, 0.9702, 0.4925], ["H", "2i", 0.3026, 0.1827, 0.1359], ["H", "2i", 0.3601, 0.2038, 0.8653], ["H", "2i", 0.3159, 0.7865, 0.3069], ["H", "2i", 0.3506, 0.0157, 0.0463], ["H", "2i", 0.4738, 0.5388, 0.8042], ["O", "2i", 0.0765, 0.0725, 0.3003], ["O", "2i", 0.1176, 0.3527, 0.195], ["O", "2i", 0.2724, 0.8479, 0.5196], ["O", "2i", 0.2906, 0.8083, 0.9574], ["O", "2i", 0.3198, 0.0481, 0.7035], ["O", "2i", 0.3725, 0.1556, 0.4417], ["N", "2i", 0.1827, 0.4677, 0.8436], ["N", "2i", 0.4014, 0.1299, 0.0945]], "relaxed_in": "r²SCAN+rVV10", "starting_structure": "a measured one from the Crystallography Open Database"}, "values": {"band_gap_eV": 4.05, "gap_type": "direct", "valence_top_at": "near k = (0.17, 0.01, −0.51)", "conduction_bottom_at": "near k = (0.17, 0.01, −0.51)", "least_direct_gap_eV": 4.05, "band_gap_with_spin_orbit_eV": 4.05}, "ground_state": {"method": "r²SCAN+rVV10", "program": "dft", "energy_above_hull_meV_per_atom": 129, "band_gap_eV": 3.29, "magnetic_order": "none"}, "notes_on_the_results": {"notes": ["The valence bands are as high at Γ, to within 0.01 eV.", "The conduction bands are as low at the zone-boundary point k = (0.5, 0, −0.5), to within 0.01 eV.", "Spin–orbit coupling doesn't change the gap in r²SCAN on this structure, and so is taken not to change HSE06's.", "The remaining notes are on the crystal's structure and ground state.", "Its volume ends 6% smaller than in the measured structure from which it began. The calculation leaves out thermal and zero-point expansion."]}, "run_times": {"this_property": ["HSE06 single point with band energies (78 atoms, 9 k-points, bands at 8 k-points): 37 s on 16 vCPUs (AMD EPYC).", "r²SCAN single point, 2 runs (78 atoms): 9 s (18 k-points) and 19 s (60 k-points) on 16 vCPUs (AMD EPYC).", "r²SCAN single point with band energies, 2 runs (78 atoms, 18 k-points): 21 s (bands at 37 k-points) and 25 s (bands at 82 k-points) on 16 vCPUs (AMD EPYC).", "r²SCAN+SOC single point with band energies (78 atoms, 18 k-points, with a search for the band edges over many further k-points): 32 s on 16 vCPUs (AMD EPYC).", "Together these used 38 vCPU-minutes.", "Of these, the runs added for a study of the band edges with spin–orbit coupling (methods run: r²SCAN, r²SCAN+SOC) used 28 vCPU-minutes.", "A calculation may also rest on runs that weren't added for it."]}}